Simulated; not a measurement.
{"formula": "Hf3Si2", "space_group": "P4/mbm", "property": "cell", "units": {"volume": "Å³ per atom", "a": "Å", "c": "Å"}, "notes": ["A calculated cell leaves out zero-point and thermal expansion, unless its method names them.", "The starting structure is a calculated one from the Materials Project, with 10 atoms in the primitive cell.", "A method without structure_from relaxed the crystal itself. Its time sums all of its runs on this crystal, with any search of magnetic orders. A method with structure_from starts from that ground state, whose runs its time leaves out, and so does one with relaxed_again_from, which then relaxes the crystal by its own method. Runs on elements and free atoms, which many crystals share, are mostly left out too. Machines differ, so like runs' times can differ severalfold. K-points are counted before symmetry."], "calculated": {"learned potentials": [{"method": "MACE-MPA-0 (a learned potential that was trained on PBE), at its own relaxed structure and not DFT's", "program": "UPET 0.3.1; MACE 0.3.16; ASE 3.30", "calculation": "a look by learned potentials", "values": {"volume": 17.88}, "vCPU_hours": 0.29, "longest_run": "The learned potentials MACE-MPA-0, PET-MAD, PET-OMat and PET-OMATPES, relaxation in each (36 atoms): 34 s on 4 vCPUs (Intel Xeon)", "time_is_shared_with": ["PET-MAD", "PET-OMATPES", "PET-OMat"]}, {"method": "PET-MAD (a learned potential that was trained on r²SCAN), at its own relaxed structure and not DFT's", "program": "UPET 0.3.1; MACE 0.3.16; ASE 3.30", "calculation": "a look by learned potentials", "values": {"volume": 17.94}, "vCPU_hours": 0.29, "longest_run": "The learned potentials MACE-MPA-0, PET-MAD, PET-OMat and PET-OMATPES, relaxation in each (36 atoms): 34 s on 4 vCPUs (Intel Xeon)", "time_is_shared_with": ["PET-OMATPES", "PET-OMat", "MACE-MPA-0"]}, {"method": "PET-OMat (a learned potential that was trained on PBE), at its own relaxed structure and not DFT's", "program": "UPET 0.3.1; MACE 0.3.16; ASE 3.30", "calculation": "a look by learned potentials", "values": {"volume": 18.1}, "vCPU_hours": 0.29, "longest_run": "The learned potentials MACE-MPA-0, PET-MAD, PET-OMat and PET-OMATPES, relaxation in each (36 atoms): 34 s on 4 vCPUs (Intel Xeon)", "time_is_shared_with": ["PET-MAD", "PET-OMATPES", "MACE-MPA-0"]}, {"method": "PET-OMATPES (a learned potential that was trained on r²SCAN), at its own relaxed structure and not DFT's", "program": "UPET 0.3.1; MACE 0.3.16; ASE 3.30", "calculation": "a look by learned potentials", "values": {"volume": 17.86}, "vCPU_hours": 0.29, "longest_run": "The learned potentials MACE-MPA-0, PET-MAD, PET-OMat and PET-OMATPES, relaxation in each (36 atoms): 34 s on 4 vCPUs (Intel Xeon)", "time_is_shared_with": ["PET-MAD", "PET-OMat", "MACE-MPA-0"]}], "the local density approximation": [{"method": "LDA", "program": "our DFT code", "values": {"volume": 17.11, "a": 6.924, "c": 3.568}, "vCPU_hours": 0.15, "longest_run": "Our DFT code, LDA single point with band energies (10 atoms, 252 k-points, bands at 138 k-points): 25 s on 4 vCPUs (AMD EPYC)"}], "GGAs": [{"method": "AM05", "program": "VASP 6.6.1", "values": {"volume": 17.52, "a": 6.979, "c": 3.597}}, {"method": "BLYP", "program": "our DFT code", "values": {"volume": 18.77, "a": 7.091, "c": 3.733}, "vCPU_hours": 0.31, "longest_run": "Our DFT code, BLYP single point with band energies (10 atoms, 224 k-points, bands at 138 k-points): 34 s on 4 vCPUs (AMD EPYC)"}, {"method": "PBE", "program": "VASP 6.6.1", "values": {"volume": 18.13, "a": 7.036, "c": 3.663}}, {"method": "PBE", "program": "our DFT code", "values": {"volume": 18.14, "a": 7.03, "c": 3.67}, "vCPU_hours": 0.46, "longest_run": "Our DFT code, PBE single point (20 atoms, 96 k-points, spin-polarised, light settings): 62 s on 4 vCPUs (Intel Xeon)"}, {"method": "PBEsol", "program": "our DFT code", "values": {"volume": 17.56, "a": 6.976, "c": 3.61}, "vCPU_hours": 0.36, "longest_run": "Our DFT code, PBEsol single point (20 atoms, 96 k-points, spin-polarised, light settings): 35 s on 4 vCPUs (AMD EPYC)"}, {"method": "PBEsol", "program": "VASP 6.6.1", "values": {"volume": 17.58, "a": 6.984, "c": 3.605}}, {"method": "revPBE", "program": "our DFT code", "values": {"volume": 18.4, "a": 7.062, "c": 3.69}, "vCPU_hours": 0.31, "longest_run": "Our DFT code, revPBE single point (20 atoms, 96 k-points, spin-polarised, light settings): 26 s on 4 vCPUs (AMD EPYC)"}, {"method": "RPBE", "program": "our DFT code", "values": {"volume": 18.5, "a": 7.072, "c": 3.7}, "vCPU_hours": 0.28, "longest_run": "Our DFT code, RPBE single point (20 atoms, 96 k-points, spin-polarised, light settings): 32 s on 4 vCPUs (AMD EPYC)"}], "GGAs with dispersion forces": [{"method": "BEEF-vdW", "program": "VASP 6.6.1", "values": {"volume": 18.06, "a": 7.02, "c": 3.664}}, {"method": "optB86b-vdW", "program": "VASP 6.6.1", "values": {"volume": 17.84, "a": 7.008, "c": 3.632}}, {"method": "optB88-vdW", "program": "VASP 6.6.1", "values": {"volume": 18.06, "a": 7.02, "c": 3.666}}, {"method": "PBE+D3", "program": "our DFT code", "values": {"volume": 17.58, "a": 6.976, "c": 3.613}, "vCPU_hours": 0.29, "longest_run": "Our DFT code, PBE+D3 single point (10 atoms, 180 k-points, spin-polarised, light settings): 29 s on 4 vCPUs (AMD EPYC)"}, {"method": "rev-vdW-DF2", "program": "VASP 6.6.1", "values": {"volume": 17.86, "a": 7.01, "c": 3.633}}, {"method": "revPBE+D3", "program": "our DFT code", "values": {"volume": 17.39, "a": 6.955, "c": 3.594}, "vCPU_hours": 0.42, "longest_run": "Our DFT code, revPBE+D3 single point (20 atoms, 96 k-points, spin-polarised, light settings): 62 s on 4 vCPUs (Intel Xeon)"}, {"method": "rVV10", "program": "VASP 6.6.1", "values": {"volume": 18.27, "a": 7.056, "c": 3.67}}, {"method": "vdW-DF-cx", "program": "VASP 6.6.1", "values": {"volume": 17.68, "a": 6.994, "c": 3.615}}, {"method": "vdW-DF2", "program": "VASP 6.6.1", "values": {"volume": 18.97, "a": 7.12, "c": 3.742}}, {"method": "vdW-DF3-opt2", "program": "VASP 6.6.1", "values": {"volume": 17.8, "a": 7.005, "c": 3.627}}], "meta-GGAs": [{"method": "LAK", "program": "VASP 6.6.1", "values": {"volume": 18.39, "a": 7.043, "c": 3.708}}, {"method": "MS2", "program": "VASP 6.6.1", "values": {"volume": 17.59, "a": 6.965, "c": 3.625}}, {"method": "OFR2", "program": "VASP 6.6.1", "values": {"volume": 17.69, "a": 6.979, "c": 3.632}}, {"method": "revTPSS", "program": "VASP 6.6.1", "values": {"volume": 17.6, "a": 6.986, "c": 3.607}}, {"method": "r²SCAN", "program": "our DFT code", "values": {"volume": 17.93, "a": 7.001, "c": 3.658}, "vCPU_hours": 0.52, "H100_GPU_hours": 0.0017, "longest_run": "Our DFT code, r²SCAN relaxation (10 atoms, 216 k-points, spin-polarised, 6 steps): 88 s on 4 vCPUs (Intel Xeon Platinum 8259CL)"}, {"method": "r²SCAN", "program": "VASP 6.6.1", "values": {"volume": 17.91, "a": 6.997, "c": 3.659}}, {"method": "r²SCAN", "program": "ABINIT 10.8.3", "values": {"volume": 17.96, "a": 7.002, "c": 3.663}}, {"method": "r²SCAN+D3", "program": "our DFT code", "values": {"volume": 17.68, "a": 6.975, "c": 3.634}, "vCPU_hours": 0.57, "longest_run": "Our DFT code, r²SCAN+D3 single point (20 atoms, 96 k-points, spin-polarised, light settings): 54 s on 4 vCPUs (AMD EPYC)"}, {"method": "r²SCAN+D4", "program": "our DFT code", "values": {"volume": 17.83, "a": 6.991, "c": 3.649}, "vCPU_hours": 0.84, "longest_run": "Our DFT code, r²SCAN+D4 single point (20 atoms, 96 k-points, spin-polarised, light settings): 51 s on 4 vCPUs (AMD EPYC)"}, {"method": "r²SCAN+rVV10", "program": "our DFT code", "values": {"volume": 17.79, "a": 6.988, "c": 3.643}, "vCPU_hours": 0.86, "longest_run": "Our DFT code, r²SCAN+rVV10 single point (20 atoms, 96 k-points, spin-polarised, light settings): 52 s on 16 vCPUs (Intel Xeon)"}, {"method": "r²SCAN-L", "program": "VASP 6.6.1", "values": {"volume": 18.0, "a": 7.002, "c": 3.67}}, {"method": "SCAN", "program": "VASP 6.6.1", "values": {"volume": 17.61, "a": 6.977, "c": 3.618}}], "hybrid functionals": [{"method": "B3LYP", "program": "our DFT code", "values": {"volume": 18.51, "a": 7.053, "c": 3.722}, "vCPU_hours": 1.3, "H100_GPU_hours": 0.0017, "longest_run": "Our DFT code, B3LYP relaxation (10 atoms, 64 k-points, 6 steps): 3.1 min on 16 vCPUs (AMD EPYC)"}, {"method": "HSE06", "program": "our DFT code", "values": {"volume": 18.07, "a": 7.001, "c": 3.686}, "vCPU_hours": 1.1, "H100_GPU_hours": 0.0017, "longest_run": "Our DFT code, HSE06 relaxation (10 atoms, 64 k-points, 5 steps): 2.2 min on 16 vCPUs (AMD EPYC)"}, {"method": "HSE06", "program": "VASP 6.6.1", "values": {"volume": 17.87, "a": 6.981, "c": 3.666}}, {"method": "HSE06+D3", "program": "our DFT code", "values": {"volume": 17.32, "a": 6.924, "c": 3.613}, "vCPU_hours": 15, "longest_run": "Our DFT code, HSE06+D3 relaxation (10 atoms, 64 k-points, 5 steps): 55 min on 16 vCPUs (Intel Xeon)"}, {"method": "HSEsol", "program": "our DFT code", "values": {"volume": 17.69, "a": 6.961, "c": 3.651}, "vCPU_hours": 2.0, "H100_GPU_hours": 0.0017, "longest_run": "Our DFT code, HSEsol relaxation (10 atoms, 64 k-points, 5 steps): 5.6 min on 16 vCPUs (AMD EPYC)"}, {"method": "PBE0", "program": "our DFT code", "values": {"volume": 18.05, "a": 7.006, "c": 3.678}, "vCPU_hours": 1.6, "H100_GPU_hours": 0.0017, "longest_run": "Our DFT code, PBE0 relaxation (10 atoms, 64 k-points, 5 steps): 4.3 min on 16 vCPUs (AMD EPYC)"}, {"method": "r²SCAN0", "program": "our DFT code", "values": {"volume": 17.94, "a": 6.992, "c": 3.669}, "vCPU_hours": 1.6, "H100_GPU_hours": 0.0017, "longest_run": "Our DFT code, r²SCAN0 relaxation (10 atoms, 64 k-points, 5 steps): 4.3 min on 16 vCPUs (AMD EPYC)"}, {"method": "r²SCANh", "program": "our DFT code", "values": {"volume": 17.96, "a": 6.993, "c": 3.673}, "vCPU_hours": 1.0, "H100_GPU_hours": 0.0017, "longest_run": "Our DFT code, r²SCANh relaxation (10 atoms, 64 k-points, 4 steps): 2.0 min on 16 vCPUs (AMD EPYC)"}]}}